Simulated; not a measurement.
{"formula": "Rh2Pt9Ag", "space_group": "P4/mmm", "property": "Bader charges", "method": {"name": "r²SCAN, with Bader's analysis of the density", "program": "our DFT code", "known_error": "In our tests on over 100 crystals, our DFT code's and VASP's mean charges of an element differed by 0.01 e in the median, and by about 0.3 e at most, in perchlorates, where our DFT code's match a calculation with all the electrons."}, "notes": ["A Bader charge is not an oxidation state: in a salt it's usually smaller, and in an alloy it also counts how the atoms share the space.", "Our own script averages the atoms' charges, and gives any maximum of the density on a bond between two like atoms of a non-metal or metalloid to those atoms.", "Electrons between the atoms, as in an electride, count as an atom's unless the density has a maximum there.", "The values leave out spin–orbit coupling.", "The remaining notes are on the crystal's structure and ground state.", "The magnetic orders were compared without spin–orbit coupling, which is strong on Rh, and can change which is lowest.", "r²SCAN can give a metal moments that are too large, or that the real one lacks, and can choose the wrong order."], "values": {"mean_charges_e": {"Rh": 0.31, "Pt": -0.1, "Ag": 0.32}, "mean_basin_volumes_Å3": {"Rh": 13.4, "Pt": 15.8, "Ag": 13.3}}, "structure": {"cell": {"a": 3.928, "c": 11.799}, "sites": [["Rh", "2g", 0, 0, 0.3369], ["Pt", "1c", 0.5, 0.5, 0], ["Pt", "2e", 0, 0.5, 0.5], ["Pt", "2h", 0.5, 0.5, 0.3345], ["Pt", "4i", 0, 0.5, 0.1712], ["Ag", "1a", 0, 0, 0]], "relaxed_in": "r²SCAN", "starting_structure": "a calculated one from the Alexandria database"}, "ground_state": {"method": "r²SCAN", "program": "our DFT code", "energy_above_hull_meV_per_atom": 25, "magnetic_order": "antiferromagnetic"}, "notes_on_the_results": {"notes": ["The remaining notes are on the crystal's structure and ground state.", "Spin–orbit coupling takes the ground state's largest spin moment from 0.76 to 0.49 μB."]}, "run_times": {"this_property": ["Our DFT code, r²SCAN single point with Bader charges (24 atoms, 324 k-points, spin-polarised): 2.3 min on 16 vCPUs (Intel Xeon)."]}}